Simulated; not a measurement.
{"formula": "V2NiAu", "space_group": "P4/mmm", "property": "Mössbauer parameters", "of": {"nucleus": "197Au"}, "method": {"name": "r²SCAN", "program": "dft", "known_error": "Those of linear gold(I) were 11 to 38% too small, and those of square-planar gold(III) up to 1.9 mm/s off, most of all where the measured one is near zero. These runs use the DFT code's usual PAW data, as the ground state did."}, "notes": ["The hyperfine field rests on the calculated magnetic order, leaves out its orbital and dipolar parts, which can be as large, and isn't given as a value. It has hardly been tested at this nucleus, and may be several times off.", "Spin–orbit coupling is left out, which can move the gradients at and beside Au. In our tests it moved some heavy elements' by next to nothing, and Bi's in Bi₂Se₃ by over half.", "The gradients are those of the magnetic state, whose order, uneven filling of the orbitals or slight distortion can give a site a gradient or an asymmetry that the structure's symmetry forbids.", "The line was fitted to shifts from −1.47 to +2.45 mm/s, so one outside that range may be further off.", "The remaining notes are on the crystal's structure and ground state.", "r²SCAN can give a metal moments that are too large, or that the real one lacks, and can choose the wrong order."], "structure": {"cell": {"a": 3.686, "c": 4.016}, "sites": [["V", "2e", 0, 0.5, 0.5], ["Ni", "1a", 0, 0, 0], ["Au", "1c", 0.5, 0.5, 0]], "relaxed_in": "r²SCAN", "starting_structure": "a calculated one from the Alexandria database"}, "values": {"sites": {"Au": {"isomer_shift_mm_per_s": null, "quadrupole_splitting_mm_per_s": -1.21, "Vzz_1e21_V_per_m2": -11.4, "asymmetry": 0, "Vzz_axis": "along c", "contact_hyperfine_field_T": null}}}, "ground_state": {"method": "r²SCAN", "program": "dft", "energy_above_hull_meV_per_atom": 75, "magnetic_order": "antiferromagnetic"}, "notes_on_the_results": {"notes": ["The parameters are for atoms at rest. Velocities are for the γ ray of 77.3 keV. The splitting has the sign of eQVzz, for the ground level's tabulated quadrupole moment Q of +547 mb (Stone, IAEA, INDC(NDS)-0833, 2021).", "At Au the isomer shift comes out as +5.21 mm/s.", "At Au the calculation gives a contact hyperfine field of zero.", "By Löwdin's projections in the DFT code, Au's d orbitals hold 9.51 electrons, and dxy + dx²−y² − (dxz + dyz)/2 − dz² is +0.03, with z along the axis of Vzz. These counts move charge from anions to cations, so they compare only between sites with like neighbours, and to about 0.03 electron. A positive imbalance makes Vzz more positive, but uneven p orbitals, which aren't counted, often outweigh it.", "The isomer shift is against a source in Pt, from the density at the nucleus by a straight line that is fitted to the measured shifts of 12 sites. It misses those by nearly a fifth of their range, so the shift isn't given as a value."]}, "run_times": {"this_property": ["r²SCAN single point with electric field gradients (4 atoms, 17,640 k-points, spin-polarised): 3.3 min on 16 vCPUs (Intel Xeon).", "r²SCAN single point with electric field gradients on a coarser k-mesh as a check (4 atoms, 6,776 k-points, spin-polarised): 57 s on 16 vCPUs (Intel Xeon).", "r²SCAN single point (4 atoms, 3,718 k-points, spin-polarised): 42 s on 16 vCPUs (AMD EPYC).", "Together these used 79 vCPU-minutes."]}}